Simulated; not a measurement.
{"material": "amorphous SiO₂/largely crystalline HfO₂ with an oxide layer of 50% In and 50% Ti", "family": "dipole layers between amorphous silica and largely crystalline hafnia", "design": {"dopant": "In", "codopant": "Ti", "share": 50}, "added_cations_1e14_per_cm2": {"In": 3.63, "Ti": 3.63}, "method": "Learned potentials made this structure. NEP89 quenched the two films, and PET-MAD relaxed them, and then, with every mass set to 25 u, melted the middle of the stack at 5000 K, held it at 3200 K for 4.5 ps, cooled it to 1400 K in 9 ps and then to 100 K, and relaxed it. r²SCAN at 500 eV (PAW, Γ point, dipole correction) then relaxed it for up to 12 steps, towards 0.12 eV/Å. Atoms tagged 0 stayed where the potentials put them, and those tagged 2 moved as one body. The undoped stacks' and crystalline oxides' values were calculated beforehand in the DFT code, with the same PAW files. A threshold shift is the vacuum step of a blank, which is the same stack with a layer of HfO₂, less this stack's.", "check_against_measurements": "This method missed its check: for six elements, differences between mean shifts were 0.32 V off, where 0.25 was allowed and predicting no change gives 0.44. That supports a large change's direction, and not its size. The other quantities are unchecked. No measured shift was compared for In. Measured with Ti alone, in other stacks: about +0.25 V for 1 nm of its oxide (Maeng et al., Applied Physics Letters 96, 082905, 2010).", "limits": "There is no silicon channel, gate metal or fixed charge, and the layer was put at the interface by hand. The potentials have no explicit long-range electrostatics. PET-MAD's energies favour large dipoles more than r²SCAN's do, so it probably exaggerates differences between layers. The slab's free faces can set its gap. The melt's height is fixed by an assumed volume for each oxide, which the added thickness mostly repeats.", "note": "This is one small glass. Its step scatters from glass to glass by 0.6 to 1.2 V, depending on the layer, so only the mean of many is a prediction. A state's shares are as the DFT code divides it among the atoms, and another division would give other shares.", "zero_of_the_shifts": "The blank only adds HfO₂ to HfO₂, which should shift nothing, yet its vacuum step lies 0.26 ± 0.05 V from that of the stack with no layer, for an unknown cause. So the zero of these shifts is unsure by about that much, and those from the blank were mostly more negative than the measured ones. This layer's mean shift is negative from the blank and positive from the stack with no layer, so the calculation doesn't show which way it moves a threshold.", "threshold_shift_of_all_cells_V": {"mean": -0.048, "standard_error": 0.059, "cells": 126, "mean_from_the_stack_with_no_layer": 0.223}, "r2SCAN": {"vacuum_step_hafnia_less_silica_eV": -1.195, "slab_gap_eV": 3.415, "highest_filled_state_shares": {"Si": 0.0, "O": 0.95, "Hf": 0.01, "In": 0.02, "Ti": 0.02}, "lowest_empty_state_shares": {"Si": 0.02, "O": 0.45, "Hf": 0.05, "In": 0.27, "Ti": 0.2}, "threshold_shift_V": -0.201, "largest_force_left_eV_per_angstrom": 1.904, "dopants": {"In": {"effective_coordination_number": 4.74, "oxygen_bond_angstrom": 2.124, "share_of_its_oxygens_on_Si": 0.25, "share_of_its_oxygens_on_Hf": 0.69}, "Ti": {"effective_coordination_number": 4.53, "oxygen_bond_angstrom": 1.895, "share_of_its_oxygens_on_Si": 0.06, "share_of_its_oxygens_on_Hf": 0.62}}, "Si_O_Si_bridges": 45, "oxygens_on_one_Si": 6, "O_O_bonds": 0}, "structure_from_the_learned_potentials": {"cell_angstrom": [10.5, 10.5, 29.0], "elements": "Si O O Si O O O O O O O O O O Si O O O O Si O Si O Si O O O Si O O Si O Si Si O O O O O Si O O Si Si Si Si Si O O O O O O Si Si O O O Si Si Si Si O O O O O O Si Si O O O O Hf O O Hf Hf O O Hf O O O O O Hf Hf O O Hf Hf O O Hf O O O O O Hf O O O Hf Hf Hf O O Hf O O O Hf O O O O O O O O Hf O Hf Hf Hf Hf O O O O O O O O Hf Hf Hf Hf O O O In O In O O O In O Ti O O Ti Ti O In O O O O O Ti O", "tags": "1001111100110100100000001010110110011001000101000001100100111100111110012212212222211111122211212111212122211212122211221122112121112212122211111111111111111111111111", "positions_angstrom": [[5.572, 5.202, 10.0], [6.033, 1.217, 6.399], [3.886, 8.082, 8.715], [4.176, 4.504, 12.554], [1.286, 1.637, 11.914], [0.891, 6.919, 11.944], [10.314, 0.574, 9.759], [6.372, 3.79, 10.115], [4.447, 2.524, 8.126], [1.002, 2.716, 5.362], [5.686, 4.548, 13.016], [7.827, 2.094, 11.449], [8.086, 0.843, 8.085], [1.202, 7.705, 9.645], [3.244, 1.565, 8.655], [6.092, 9.52, 7.931], [3.599, 2.963, 12.466], [9.304, 9.105, 8.134], [6.905, 5.936, 6.128], [1.547, 9.244, 5.966], [5.449, 5.414, 8.378], [9.769, 4.477, 8.595], [0.288, 3.91, 7.494], [2.596, 6.413, 6.089], [7.227, 0.05, 13.026], [10.462, 9.365, 5.687], [8.011, 10.122, 10.393], [6.982, 0.121, 7.101], [3.187, 5.105, 13.733], [4.228, 5.098, 10.967], [2.14, 1.703, 5.977], [9.138, 7.152, 10.686], [7.897, 6.379, 11.449], [4.805, 9.402, 8.902], [7.857, 9.764, 6.033], [8.924, 3.366, 9.412], [7.69, 6.993, 12.94], [8.753, 5.523, 7.904], [1.642, 5.239, 5.491], [2.883, 1.769, 11.731], [5.622, 3.816, 6.226], [9.032, 7.354, 6.07], [8.516, 5.862, 6.34], [8.084, 0.516, 11.762], [4.952, 2.414, 6.575], [0.355, 0.454, 11.313], [9.152, 8.893, 6.498], [4.192, 6.049, 6.069], [2.104, 0.169, 5.425], [2.278, 7.878, 5.384], [9.487, 4.816, 5.48], [2.988, 1.95, 10.151], [1.171, 9.588, 11.403], [5.515, 5.344, 6.742], [2.284, 7.912, 8.466], [5.187, 9.528, 10.504], [2.138, 6.531, 7.644], [2.01, 1.713, 7.613], [8.972, 10.4, 9.091], [1.748, 8.325, 12.216], [0.188, 6.71, 10.446], [7.861, 3.496, 10.652], [3.814, 0.082, 8.493], [1.738, 9.137, 7.569], [0.176, 5.276, 9.717], [9.608, 0.406, 12.309], [6.532, 6.424, 10.549], [3.657, 0.392, 12.252], [4.382, 9.415, 11.903], [0.465, 4.179, 5.904], [3.65, 2.209, 5.627], [5.05, 9.216, 13.368], [7.322, 10.098, 23.572], [2.074, 3.086, 23.589], [1.966, 8.474, 19.359], [2.074, 10.091, 23.577], [4.517, 6.584, 23.638], [9.289, 9.318, 16.95], [5.946, 3.087, 22.097], [9.761, 3.09, 23.635], [7.321, 3.094, 23.565], [0.701, 10.092, 22.105], [9.763, 6.594, 23.629], [7.936, 3.559, 14.6], [6.515, 6.565, 19.951], [8.284, 10.27, 18.582], [8.333, 2.786, 18.825], [4.812, 3.326, 18.069], [7.417, 4.762, 19.433], [2.074, 6.594, 23.587], [4.517, 3.081, 23.633], [0.703, 3.093, 22.114], [2.289, 4.756, 19.57], [5.635, 1.349, 18.053], [10.086, 4.841, 21.82], [1.853, 1.345, 19.449], [2.11, 8.339, 21.625], [8.868, 7.731, 18.323], [6.072, 9.998, 19.955], [1.351, 6.177, 15.773], [7.358, 8.341, 21.62], [10.36, 6.412, 17.571], [10.085, 8.343, 21.814], [7.879, 9.918, 15.617], [2.113, 4.844, 21.632], [8.616, 8.342, 23.202], [3.366, 1.334, 23.21], [4.81, 9.77, 18.068], [9.51, 4.721, 16.521], [7.36, 4.849, 21.616], [7.161, 1.29, 19.398], [4.517, 10.084, 23.636], [6.14, 8.222, 17.888], [9.763, 10.092, 23.628], [8.613, 1.342, 23.199], [7.357, 1.342, 21.614], [0.258, 10.317, 16.194], [10.007, 5.262, 13.767], [10.085, 1.345, 21.815], [4.83, 1.335, 21.814], [0.838, 3.139, 20.031], [5.627, 1.59, 14.891], [4.835, 4.838, 21.822], [3.366, 8.334, 23.211], [9.733, 1.923, 15.033], [0.299, 6.965, 14.387], [8.613, 4.841, 23.202], [7.38, 8.362, 19.436], [5.948, 10.087, 22.103], [6.242, 4.855, 17.766], [1.205, 3.498, 15.324], [3.113, 10.376, 18.933], [2.11, 1.346, 21.626], [4.834, 8.335, 21.82], [6.106, 3.145, 19.964], [7.323, 6.593, 23.581], [9.265, 5.299, 19.02], [0.704, 6.592, 22.11], [5.952, 6.588, 22.108], [3.369, 4.835, 23.216], [4.236, 0.35, 14.593], [9.577, 7.572, 15.813], [4.456, 9.767, 16.173], [0.8, 8.218, 17.82], [6.892, 5.315, 14.426], [4.065, 5.246, 18.864], [6.92, 8.571, 14.281], [0.946, 1.845, 17.684], [1.282, 6.596, 19.957], [0.833, 10.126, 20.013], [10.157, 3.447, 18.196], [8.313, 4.787, 11.542], [0.92, 1.446, 15.783], [3.289, 8.235, 11.732], [3.744, 3.565, 16.426], [4.937, 6.538, 17.683], [2.679, 4.761, 15.507], [3.284, 2.836, 19.288], [7.657, 1.421, 14.725], [1.251, 4.873, 17.926], [1.52, 8.461, 13.786], [6.496, 6.959, 15.481], [2.427, 1.048, 14.884], [3.769, 7.94, 18.572], [9.813, 3.905, 14.937], [3.945, 6.162, 16.356]]}, "structure_after_r2SCAN": {"cell_angstrom": [10.5, 10.5, 29.0], "elements": "Si O O Si O O O O O O O O O O Si O O O O Si O Si O Si O O O Si O O Si O Si Si O O O O O Si O O Si Si Si Si Si O O O O O O Si Si O O O Si Si Si Si O O O O O O Si Si O O O O Hf O O Hf Hf O O Hf O O O O O Hf Hf O O Hf Hf O O Hf O O O O O Hf O O O Hf Hf Hf O O Hf O O O Hf O O O O O O O O Hf O Hf Hf Hf Hf O O O O O O O O Hf Hf Hf Hf O O O In O In O O O In O Ti O O Ti Ti O In O O O O O Ti O", "tags": "1001111100110100100000001010110110011001000101000001100100111100111110012212212222211111122211212111212122211212122211221122112121112212122211111111111111111111111111", "positions_angstrom": [[5.643, 5.158, 9.968], [6.033, 1.217, 6.399], [3.886, 8.082, 8.715], [4.346, 4.292, 12.464], [1.358, 1.402, 12.079], [1.013, 6.777, 11.872], [10.28, 0.492, 9.882], [6.452, 3.758, 9.976], [4.447, 2.524, 8.126], [1.002, 2.716, 5.362], [5.876, 4.209, 12.904], [7.853, 2.08, 11.32], [8.086, 0.843, 8.085], [1.173, 7.721, 9.62], [3.244, 1.565, 8.655], [6.092, 9.52, 7.931], [3.766, 2.737, 12.417], [9.304, 9.105, 8.134], [6.905, 5.936, 6.128], [1.547, 9.244, 5.966], [5.449, 5.414, 8.378], [9.769, 4.477, 8.595], [0.288, 3.91, 7.494], [2.596, 6.413, 6.089], [6.939, 0.358, 13.011], [10.462, 9.365, 5.687], [7.95, 10.092, 10.416], [6.982, 0.121, 7.101], [3.372, 4.959, 13.576], [4.325, 4.959, 10.928], [2.14, 1.703, 5.977], [9.181, 7.134, 10.743], [7.953, 6.297, 11.469], [4.805, 9.402, 8.902], [7.857, 9.764, 6.033], [8.981, 3.301, 9.336], [7.8, 6.728, 13.026], [8.753, 5.523, 7.904], [1.642, 5.239, 5.491], [2.951, 1.552, 11.752], [5.622, 3.816, 6.226], [9.032, 7.354, 6.07], [8.516, 5.862, 6.34], [7.944, 0.547, 11.756], [4.952, 2.414, 6.575], [0.282, 0.332, 11.45], [9.152, 8.893, 6.498], [4.192, 6.049, 6.069], [2.104, 0.169, 5.425], [2.278, 7.878, 5.384], [9.487, 4.816, 5.48], [2.906, 1.809, 10.175], [1.043, 9.435, 11.548], [5.515, 5.344, 6.742], [2.284, 7.912, 8.466], [5.293, 9.447, 10.44], [2.138, 6.531, 7.644], [2.01, 1.713, 7.613], [8.94, 10.381, 9.124], [1.855, 8.191, 12.186], [0.211, 6.684, 10.423], [7.914, 3.46, 10.553], [3.814, 0.082, 8.493], [1.738, 9.137, 7.569], [0.184, 5.261, 9.699], [9.456, 0.371, 12.392], [6.578, 6.372, 10.577], [3.844, 0.219, 12.201], [4.512, 9.22, 11.824], [0.465, 4.179, 5.904], [3.65, 2.209, 5.627], [5.357, 8.895, 13.137], [8.036, 9.573, 23.118], [2.788, 2.562, 23.135], [2.677, 7.993, 18.86], [2.788, 9.566, 23.123], [5.232, 6.059, 23.184], [9.961, 8.843, 16.594], [6.661, 2.562, 21.644], [10.476, 2.566, 23.181], [8.036, 2.569, 23.111], [1.416, 9.567, 21.651], [10.477, 6.069, 23.175], [8.485, 3.149, 14.248], [7.172, 6.036, 19.471], [8.968, 9.77, 18.218], [9.012, 2.239, 18.362], [5.552, 2.719, 17.404], [8.047, 4.224, 18.953], [2.788, 6.069, 23.134], [5.232, 2.556, 23.179], [1.418, 2.568, 21.66], [3.088, 4.188, 19.094], [6.346, 0.769, 17.713], [10.801, 4.316, 21.366], [2.617, 0.835, 19.015], [2.824, 7.814, 21.172], [9.634, 7.269, 18.096], [6.714, 9.473, 19.518], [1.729, 5.782, 15.558], [8.072, 7.816, 21.166], [11.05, 5.934, 17.347], [10.799, 7.818, 21.36], [8.463, 9.458, 15.271], [2.827, 4.319, 21.178], [9.33, 7.817, 22.748], [4.08, 0.809, 22.757], [5.575, 9.321, 17.646], [10.107, 4.282, 16.243], [8.074, 4.324, 21.162], [7.867, 0.789, 19.018], [5.231, 9.559, 23.182], [6.9, 7.799, 17.418], [10.477, 9.567, 23.174], [9.327, 0.817, 22.746], [8.071, 0.817, 21.16], [0.883, 9.832, 15.722], [10.472, 4.795, 13.449], [10.8, 0.82, 21.362], [5.544, 0.81, 21.36], [1.583, 2.625, 19.588], [6.232, 1.682, 15.355], [5.55, 4.313, 21.369], [4.08, 7.809, 22.757], [10.23, 1.521, 15.049], [0.671, 6.502, 14.146], [9.328, 4.316, 22.749], [8.049, 7.838, 19.027], [6.662, 9.562, 21.649], [6.979, 4.194, 17.21], [1.73, 2.979, 14.961], [3.763, 9.891, 18.257], [2.824, 0.821, 21.172], [5.548, 7.81, 21.366], [6.804, 2.625, 19.52], [8.038, 6.068, 23.128], [9.942, 4.742, 18.711], [1.418, 6.067, 21.657], [6.667, 6.063, 21.654], [4.083, 4.31, 22.762], [5.145, 0.382, 14.288], [9.973, 7.066, 15.594], [5.636, 9.426, 15.611], [1.461, 7.806, 17.383], [7.299, 4.766, 14.226], [4.866, 4.645, 18.418], [6.89, 8.154, 14.592], [1.585, 1.305, 17.329], [1.976, 6.065, 19.377], [1.603, 9.606, 19.583], [10.838, 2.945, 17.809], [8.387, 4.718, 11.46], [1.58, 0.967, 15.497], [3.333, 8.164, 11.543], [4.226, 3.168, 16.03], [5.544, 6.047, 17.21], [3.051, 4.377, 15.361], [4.033, 2.279, 18.751], [8.204, 1.08, 14.788], [2.016, 4.289, 17.449], [1.788, 8.15, 13.77], [6.675, 6.274, 15.447], [3.31, 0.618, 14.885], [4.537, 7.501, 18.15], [10.352, 3.459, 14.664], [4.248, 5.772, 16.138]]}, "run_times": ["melt and quench of 2 cells with the learned potential PET-MAD, 64 runs (166 atoms): 2,006 to 6,057 s each on 4 vCPUs (AMD EPYC, Intel Xeon).", "r²SCAN relaxation, 127 runs (166 atoms): 87 to 971 s each on 16 vCPUs (AMD EPYC, Intel Xeon).", "HSE06 single point, 4 runs (166 atoms): 554 to 1,938 s each on 16 vCPUs (AMD EPYC, Intel Xeon)."]}